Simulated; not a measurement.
{"formula": "MgZrF6", "space_group": "Fm-3m", "property": "relaxed structure and formation energy", "method": {"name": "r²SCAN", "program": "dft", "known_error": "On oxides and halides in our tests, it missed measured formation enthalpies by 0.07 eV per atom and volumes by 1% on average. Its competing phases and elements may have used any of our builds. Put on one zero, their energies agreed within 0.13 meV per atom in nine of ten, but about one magnetic run in fifty ended in another state."}, "notes": ["The hull is built from a list of measured and predicted phases of these elements, in the same method. Most of those were relaxed by a learned potential and then loosely by DFT, which in a few left the potential's cell as it was.", "In our tests the cohesive energies of 22 transition metals missed by 0.4 eV per atom on average, and a compound carries its elements' errors in proportion.", "The formation energy is relative to hcp Mg, ω-Zr (lower in r²SCAN than its usual form) and F₂ molecules.", "The relaxed crystal is itself among the listed phases, one from the Materials Project.", "The gap of a halide in r²SCAN is typically 25 to 35% too narrow, by our tests."], "caution": "Some of these results are doubtful; see the notes after them.", "values": {"formation_energy_eV_per_atom": -3.969, "energy_above_hull_meV_per_atom": 0, "cohesive_energy_eV_per_atom": 5.55, "band_gap_eV": 7.59, "gap_is_direct": true, "least_direct_gap_eV": 7.59, "density_g_per_cm3": 3.0, "volume_Å3_per_atom": 15.88, "magnetic_order": "none", "dimensions_of_bonding": 3, "is_polar": false, "nearest_neighbours_Å": {"Mg–F": 1.98, "Zr–F": 2.01}, "neighbours": {"Mg": "6 F at 1.98 Å [MgF₆ octahedron]", "Zr": "6 F at 2.01 Å [ZrF₆ octahedron]", "F": "1 Mg at 1.98 Å and 1 Zr at 2.01 Å"}, "shortest_distances_of_other_pairs_Å": {"Mg–Zr": 3.99}, "lowest_mixture_of_other_formulas": [{"formula": "ZrF4", "space_group": "P2_1/c", "share_of_atoms": 0.625, "formation_energy_eV_per_atom": -4.045, "structure_is_from": "the Materials Project"}, {"formula": "MgF2", "space_group": "P4_2/mnm", "share_of_atoms": 0.375, "formation_energy_eV_per_atom": -3.835, "structure_is_from": "the Materials Project"}], "energy_above_that_mixture_meV_per_atom": -2}, "structure": {"cell": {"a": 7.981}, "sites": [["Mg", "4a", 0, 0, 0], ["Zr", "4b", 0.5, 0.5, 0.5], ["F", "24e", 0.2479, 0, 0]], "relaxed_in": "r²SCAN", "before_relaxation": {"source": "a calculated one from the Materials Project", "space_group": "Fm-3m", "cell": {"a": 7.976}, "sites": [["Mg", "4a", 0, 0, 0], ["Zr", "4b", 0.5, 0.5, 0.5], ["F", "24e", 0.2476, 0, 0]]}}, "notes_on_the_results": {"notes": ["A learned potential took the relaxation's first steps, and DFT finished it. Its relaxation looked for no distortion of lower symmetry, except any that an order of spins or orbitals brings. A separate calculation of its harmonic phonons, in the same method, gave an imaginary mode. That may mean that the crystal would distort at 0 K. These values are for the structure as given.", "Through its 6 F, Mg shares corners with 6 Zr. Through its 6 F, Zr shares corners with 6 Mg.", "Learned potentials relaxed some other structures of this formula and put them higher, and DFT didn't calculate them. The nearest is in space group Cmme, and is estimated to lie about 90 meV per atom higher.", "No moments survive from a start with parallel spins.", "The band gap is direct, at Γ."]}, "run_times": {"relaxation_and_ground_state": ["r²SCAN single point, 2 runs (8 atoms): 3 s (4×4×4 k-mesh, spin-polarised) and 6 s (7×7×7 k-mesh) on 4 vCPUs.", "r²SCAN relaxation (8 atoms, 4×4×4 k-mesh, 4 steps): 5 s on 4 vCPUs (Intel Xeon 6975P-C).", "r²SCAN single point with band energies, 2 runs (8 atoms, 4×4×4 k-mesh): 3 s (bands at 2 k-points) and 5 s (bands at 32 k-points) on 4 vCPUs.", "Together these used 88 vCPU-seconds."]}}